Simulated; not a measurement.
{"formula": "CaLaPdZn", "space_group": "Amm2", "property": "relaxed structure and formation energy", "method": {"name": "r²SCAN", "program": "dft", "known_error": "On alloys and other crystals with few anions or none in our tests, it missed measured formation enthalpies by 0.05 eV per atom and volumes by 1.5% on average. Its competing phases and elements may have used any of our builds. Put on one zero, their energies agreed within 0.13 meV per atom in nine of ten, but about one magnetic run in fifty ended in another state."}, "notes": ["A learned potential took the relaxation's first steps, and DFT finished it. No distortion of lower symmetry was looked for, except any that an order of spins or orbitals brings, so the crystal may be unstable against one.", "The hull is built from a list of measured and predicted phases of these elements, in the same method. Most of those were relaxed by a learned potential and then loosely by DFT, which in a few left the potential's cell as it was.", "In our tests the cohesive energies of 22 transition metals missed by 0.4 eV per atom on average, and a compound carries its elements' errors in proportion.", "The states at the Fermi level are averaged over about 0.1 eV.", "Our list of phases has no other structure of this formula, so none was compared."], "structure": {"cell": {"a": 4.312, "b": 4.11, "c": 11.615}, "sites": [["Ca", "2a", 0, 0, 0], ["La", "2b", 0.5, 0, 0.2794], ["Pd", "2a", 0, 0, 0.7136], ["Zn", "2b", 0.5, 0, 0.5707]], "relaxed_in": "r²SCAN", "before_relaxation": {"source": "a calculated one from the Alexandria database", "space_group": "Amm2", "cell": {"a": 4.348, "b": 4.123, "c": 11.595}, "sites": [["Ca", "2a", 0, 0, 0], ["La", "2b", 0.5, 0, 0.2805], ["Pd", "2a", 0, 0, 0.7174], ["Zn", "2b", 0.5, 0, 0.5702]]}}, "values": {"formation_energy_eV_per_atom": -0.545, "energy_above_hull_meV_per_atom": 21, "cohesive_energy_eV_per_atom": 3.44, "band_gap_eV": 0.0, "states_at_fermi_level_per_eV_per_atom": 0.75, "unenhanced_sommerfeld_coefficient_mJ_per_K2_per_mol_of_atoms": 1.77, "density_g_per_cm3": 5.66, "volume_Å3_per_atom": 25.73, "magnetic_order": "none", "dimensions_of_bonding": 3, "is_polar": true, "nearest_neighbours_Å": {"Pd–Zn": 2.72, "La–Pd": 3.07, "Ca–Zn": 3.09}, "neighbours": {"Ca": "4 Zn at 3.09 Å, 3 Pd (2 at 3.22 and 1 at 3.33 Å) and 6 La (2 at 3.90 and 4 at 3.93 Å)", "La": "4 Pd at 3.07 Å, 3 Zn (2 at 3.18 and 1 at 3.38 Å) and 6 Ca (2 at 3.90 and 4 at 3.93 Å)", "Pd": "2 Zn at 2.72 Å (105° apart), 4 La at 3.07 Å and 3 Ca (2 at 3.22 and 1 at 3.33 Å)", "Zn": "2 Pd at 2.72 Å (105° apart), 4 Ca at 3.09 Å and 3 La (2 at 3.18 and 1 at 3.38 Å)"}, "lowest_mixture_of_other_formulas": [{"formula": "LaZn2", "space_group": "Imma", "share_of_atoms": 0.333, "formation_energy_eV_per_atom": -0.4, "structure_is_from": "the Materials Project"}, {"formula": "Ca5Pd2", "space_group": "C2/c", "share_of_atoms": 0.292, "formation_energy_eV_per_atom": -0.484, "structure_is_from": "the Materials Project"}, {"formula": "LaPd", "space_group": "Cmcm", "share_of_atoms": 0.278, "formation_energy_eV_per_atom": -0.844, "structure_is_from": "the Materials Project"}, {"formula": "Ca3Pd2Zn2", "space_group": "Pbcm", "share_of_atoms": 0.097, "formation_energy_eV_per_atom": -0.583, "structure_is_by_analogy": true}], "energy_above_that_mixture_meV_per_atom": 21}, "notes_on_the_results": {"notes": ["The formation energy is relative to fcc Ca, double hcp La, fcc Pd (ferromagnetic in r²SCAN, unlike the real metal; the moments lower that metal by about 10 meV per Pd atom) and hcp Zn.", "No lower state came from starting with parallel or opposed spins."]}, "run_times": {"relaxation_and_ground_state": ["The learned potential PET-MAD, first guess at the structure, which DFT may not use (4 atoms): 10 s on 4 vCPUs (AMD EPYC).", "r²SCAN single point, 9 runs: from 8 s (4 atoms, 320 k-points, light settings) to 35 s (8 atoms, 160 k-points, spin-polarised, light settings) on 4 vCPUs (AMD EPYC), summing to 2.5 min.", "r²SCAN single point, 2 runs (8 atoms, 192 k-points, spin-polarised, light settings): 12 to 21 s each on 16 vCPUs (AMD EPYC).", "r²SCAN relaxation (4 atoms, 420 k-points, 6 steps): 27 s on 4 vCPUs (AMD EPYC).", "r²SCAN relaxation (4 atoms, 2,112 k-points, 7 steps): 27 s on 16 vCPUs (AMD EPYC).", "r²SCAN single point with band energies (4 atoms, 480 k-points, bands at 358 k-points): 24 s on 4 vCPUs (AMD EPYC).", "Together these used 30 vCPU-minutes."]}}